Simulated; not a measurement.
{"formula": "Fe(NH3)2C2O4", "space_group": "C2/c", "property": "lattice thermal conductivity", "of": {"temperature_K": 600}, "method": {"name": "the phonons' Boltzmann equation by relaxation times, with three-phonon and isotope scattering but none by spins, and wave-like tunnelling between branches, on forces from r²SCAN+U+rVV10", "program": "The DFT code and phono3py 4.13, with our own scripts for the force constants", "known_error": "In our tests near 300 K, some in PBEsol, crystals that were too anharmonic for this method or had imaginary modes came out at 0.3 to 4 times the measured value."}, "notes": ["The forces are those of the antiferromagnetic state that was calculated, at 0 K. Heat that the spins carry is left out, and so is their scattering of phonons. That scattering would lower the lattice's part, above all where the spins are disordered. In our test at 300 K, MnF₂, MnO and MnTe, and NiO and Fe₂O₃ with a U, came out at 0.7 to 1.4 times their measured conductivities, but Cr₂O₃ at 3.4 times.", "Hydrogen's zero-point motion is large, and its effect on the force constants is left out. An element's sites are numbered in the order in which the structure lists them.", "Wavevectors q are in the reciprocal axes of the conventional cell.", "The remaining notes are on the crystal's structure and ground state.", "In our tests on oxides, the gap in r²SCAN with a U missed measured ones by 0.5 eV on average, and was about as often too wide as too narrow.", "r²SCAN+U+rVV10 can choose the wrong magnetic order, or give one to a crystal that really has none."], "caution": "Some of these results are doubtful; see the notes after them.", "structure": {"cell": {"a": 13.175, "b": 6.731, "c": 8.809, "beta": 128.27}, "sites": [["Fe", "4e", 0, 0.2615, 0.25], ["C", "8f", 0.0587, 0.056, 0.5881], ["O", "8f", 0.095, 0.2095, 0.5518], ["O", "8f", 0.1094, -0.0134, 0.7527], ["N", "8f", 0.1504, 0.4624, 0.3243], ["H", "8f", 0.129, 0.4208, 0.7349], ["H", "8f", 0.2021, 0.4828, 0.9614], ["H", "8f", 0.2157, 0.3776, 0.327]], "relaxed_in": "r²SCAN+U+rVV10 (U = 2.5 eV on Fe)", "starting_structure": "a measured one from the Crystallography Open Database"}, "values": {"conductivity_W_per_m_K": null}, "ground_state": {"method": "r²SCAN+U+rVV10", "program": "dft", "energy_above_hull_meV_per_atom": 54, "magnetic_order": "antiferromagnetic"}, "notes_on_the_results": {"notes": ["Those differ slightly, which adds to the error of any difference between the runs, and can by itself fail a check.", "The conductivity isn't settled, since the fitted force constants give imaginary phonons, among them one of 14i cm⁻¹ at q = (1/6, 1/6, −1/4) (in the Brillouin zone of C2/c), with 35% of its kinetic energy on O (19% on O2 and 17% on O1), 35% on Fe, 15% on N and 11% on C, so the crystal may be unstable at 0 K in this method, though the error from the fit or the k-points can be as large in a soft mode.", "With the imaginary modes simply left out, phono3py gives 1.00 W/(m K) at 600 K, as a mean over directions, with principal values from 0.86 to 1.2. That is by relaxation times and tunnelling, and without four-phonon scattering. It may be far off, and counts as no value. In our test in DFT, five real crystals with modes of up to 110i cm⁻¹ came out at 0.3 to 1.9 times their measured conductivities.", "In its harmonic spectrum, by frozen waves, a mode at Γ or on the zone's boundary is too soft, beside the calculation's noise, to be sure of its frequency or that it's real."]}, "run_times": {"this_property": ["Drawing of randomly displaced supercells: 3 s on 4 vCPUs (AMD EPYC).", "r²SCAN+U+rVV10 single point, 66 runs (spin-polarised): from 26 s (90 atoms, 4 k-points) to 5.0 min (150 atoms, 2×2×2 k-mesh) on 16 vCPUs (AMD EPYC), summing to 1.7 h.", "r²SCAN+U+rVV10 single point, 5 runs (spin-polarised): from 5.5 min (90 atoms, 4 k-points) to 32 min (150 atoms, 2 k-points) on 16 vCPUs (AMD EPYC), summing to 1.7 h.", "r²SCAN+U+rVV10 single point, 3 runs (150 atoms, 4 k-points, spin-polarised): 13 to 30 min each on 32 vCPUs (AMD EPYC), summing to 66 min.", "r²SCAN+U+rVV10 single point, with its SCF unconverged, 3 runs (150 atoms, 4 k-points, spin-polarised): 14 to 17 min each on 16 vCPUs (AMD EPYC), summing to 45 min.", "PBEsol+U single point, 2 runs (30 atoms, 36 k-points, spin-polarised): 24 to 36 s each on 4 vCPUs (AMD EPYC).", "PBEsol+U search for the lowest filling of the orbitals (30 atoms, 12 k-points, spin-polarised, light settings): 2.3 min on 4 vCPUs (AMD EPYC).", "PBEsol+U relaxation, 2 runs (30 atoms, spin-polarised): 32 s (144 k-points, 2 steps) and 35 s (36 k-points, 11 steps) on 16 vCPUs (AMD EPYC).", "PBEsol+U single point with band energies, 2 runs (30 atoms, 144 k-points, spin-polarised): 31 s (bands at 39 k-points) and 35 s (bands at 77 k-points) on 16 vCPUs (AMD EPYC).", "PBEsol+U DFPT permittivity and Born charges with their ground state (30 atoms, 45 k-points, 96-point k-mesh for the field's response in a reduced basis, spin-polarised): 3.8 min on 16 vCPUs (AMD EPYC).", "phono3py, harmonic phonons, after a fit of force constants to given forces (30 atoms, 210 q-points): 5.4 min on 16 vCPUs (AMD EPYC).", "phono3py, phonon Boltzmann transport by relaxation times with three-phonon scattering, after a fit of force constants to given forces (30 atoms, 210 q-points): 8.1 min on 16 vCPUs (AMD EPYC).", "Together these used 107 vCPU-hours."]}}